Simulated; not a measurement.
{"formula": "Sr2Mg0.5Ca0.5WO6", "space_group": "I4/m", "property": "random alloy", "of": {"alloy": "Sr2Mg1-xCaxWO6", "x": 0.5}, "method": {"name": "r²SCAN on a special quasirandom cell of 120 atoms, at 0 K and without the entropy of mixing; the gap is HSE06's without spin–orbit coupling, self-consistent on one k-point, plus what a dense mesh adds in the end members, and with degenerate band edges averaged", "program": "The DFT code, and icet 4.0 for the arrangement"}, "notes": ["A point with no name holds a band edge of an end member, and in the alloy may lie on a valley's slope.", "The gap with spin–orbit coupling is HSE06's, less the 0.02 eV that the coupling takes from the end members' gaps in r²SCAN, in proportion.", "In our tests two codes' mixing energies differed by up to 1.3 meV per atom, which here would be 0.05 eV in the interaction parameter.", "The cell has only 12 shared sites, so it is a rough stand-in for a random alloy.", "The distances are means over each shared site's 6 nearest atoms in the structure that is given, and leave out any bond that the cell has formed since.", "Coordinates of k are in the reciprocal axes of the conventional cell."], "caution": "Some of these results are doubtful; see the notes after them.", "values": {"band_gap_eV": 4.59, "band_gap_with_spin_orbit_eV": 4.57, "gap_type": null, "valence_top_at": "zone-boundary point k = (0.5, 0.5, 0)", "conduction_bottom_at": "zone-boundary point k = (0.5, 0.5, 0)", "gaps_to_the_conduction_edge_at_other_points_eV": {"zone-boundary point k = (0, 0, 1)": 4.61, "near k = (0.32, 0.34, 0)": 4.63, "near k = (0.17, 0.17, 0)": 4.74, "Γ": 4.77}, "bowing_at_this_x_eV": null, "end_members_gaps_in_this_structure_eV": {"Sr2MgWO6": 4.48, "Sr2CaWO6": 4.55}, "mixing_energy_meV_per_atom": 8.4, "interaction_parameter_eV_per_shared_site": 0.337, "formation_energy_eV_per_atom": -3.022, "density_g_per_cm3": 6.16, "volume_Å3_per_atom": 13.14, "volume_above_vegards_law_percent": 0.4, "mean_lengths_of_the_given_structures_bonds_Å": {"Mg–O": 2.11, "Ca–O": 2.25}}, "structure": {"cell": {"a": 5.707, "c": 8.069}, "sites": [["Sr", "4d", 0, 0.5, 0.25], [{"Mg": 0.5, "Ca": 0.5}, "2a", 0, 0, 0], ["W", "2b", 0, 0, 0.5], ["O", "4e", 0, 0, 0.2661], ["O", "8h", 0.2331, 0.2994, 0]], "relaxed_in": "r²SCAN", "starting_structure": "one between the relaxed Sr2MgWO6 and Sr2CaWO6, both begun in the structure of Sr2MgWO6, which is a calculated one from the Materials Project"}, "ground_state": {"method": "r²SCAN", "program": "dft", "energy_above_hull_meV_per_atom": 17}, "notes_on_the_results": {"notes": ["The cell didn't keep the structure that is given, since the atoms of one kind of site moved 0.32 Å together, so its values are those of a distorted form.", "The direct and indirect gaps are too close to tell which is the smaller.", "The bowing has no value, since the cell left the end members' symmetry. Taken as they stand, the gaps would give −0.18 eV.", "By a learned potential, Sr2CaWO6 would distort in this structure and gain 10 meV per atom. Its energy and volume leave that out, while the alloy's cell was free to distort, so the mixing energy may be too low, and the departure from Vegard's law may be the distortion's.", "Among measured and predicted phases the hull is of Sr2CaWO6 (P2_1/c) and Sr2MgWO6 (I4/m), and lies 9 meV per atom below the end members in this structure, from which the mixing energy is taken.", "The structure is the supercell's average, in Sr2MgWO6's symmetry, and the atoms lie up to 0.61 Å from its sites. A learned potential took the relaxation's first steps, and DFT finished it.", "The formation energy is relative to fcc Sr (ferromagnetic in r²SCAN, unlike the real metal; the moments lower that metal by about 8 meV per Sr atom), fcc Ca, hcp Mg, bcc W and O₂ molecules."], "on_the_method": {"known_error": "In our tests on 35 oxides of early transition metals to which it gave over 4 eV, HSE06's gap was always wider than the measured one, mostly an edge of absorption, by 1.0 eV on average."}}, "run_times": {"this_property": ["r²SCAN single point, 3 runs (10 atoms): from 5 s (4×4×4 k-mesh) to 7 s (4×4×4 k-mesh, spin-polarised) on 4 vCPUs, summing to 18 s.", "r²SCAN relaxation (10 atoms, 4×4×4 k-mesh, 5 steps): 7 s on 4 vCPUs (Intel Xeon 6975P-C).", "r²SCAN single point with band energies, 3 runs (10 atoms, 4×4×4 k-mesh): from 5 s (bands at 31 k-points) to 13 s (bands at 82 k-points) on 4 vCPUs (AMD EPYC), summing to 24 s.", "r²SCAN+SOC single point with band energies (10 atoms, 4×4×4 k-mesh, bands at 8 k-points): 8 s on 4 vCPUs (AMD EPYC).", "The learned potential PET-MAD, first guess at the structure, which DFT may not use (10 atoms): 11 s on 4 vCPUs (AMD EPYC).", "r²SCAN single point, 5 runs (10 atoms): from 8 s (4×4×4 k-mesh, spin-polarised) to 11 s (96 k-points) on 4 vCPUs (AMD EPYC), summing to 47 s.", "r²SCAN relaxation, 2 runs (10 atoms, 4×4×4 k-mesh): 9 s (5 steps) and 9 s (6 steps) on 4 vCPUs (AMD EPYC).", "r²SCAN relaxation (120 atoms, 2×2×2 k-mesh, 5 steps): 87 s on 16 vCPUs (AMD EPYC).", "r²SCAN single point with band energies, 5 runs (10 atoms): from 7 s (4×4×4 k-mesh, bands at 38 k-points) to 12 s (4×4×4 k-mesh, bands at 77 k-points) on 4 vCPUs (AMD EPYC), summing to 41 s.", "r²SCAN single point with band energies (120 atoms, 1 k-point, bands at 14 k-points): 82 s on 16 vCPUs (AMD EPYC).", "The learned potential PET-MAD, relaxations of the shaken end members, with the choice of their supercell (120 atoms): 5.8 min on 4 vCPUs (AMD EPYC).", "HSE06 single point with band energies, 4 runs (10 atoms, bands at 6 k-points): from 13 s (4×4×4 k-mesh) to 19 s (12 k-points) on 16 vCPUs (AMD EPYC), summing to 60 s.", "icet and the learned potential PET-MAD, search for a special quasirandom structure, and its relaxation to start DFT from (120 atoms): 2.4 min on 4 vCPUs (AMD EPYC).", "r²SCAN+SOC single point with band energies, 2 runs (10 atoms, 12 k-points, bands at 6 k-points): 12 to 14 s each on 4 vCPUs (AMD EPYC).", "HSE06 single point with unfolded bands (120 atoms, 1 k-point, bands at 6 k-points): 72 min on 16 vCPUs (AMD EPYC).", "Together these used 21 vCPU-hours.", "Of these, the runs added for a random alloy's supercell (methods run: r²SCAN, a learned potential, HSE06, r²SCAN+SOC) used 21 vCPU-hours.", "A calculation may also rest on runs that weren't added for it.", "Its runs, timed or not, include those on its pure end members."]}}